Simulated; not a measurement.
{"formula": "Y5GeS5", "space_group": "C2/m", "property": "relaxed structure and formation energy", "method": {"name": "r²SCAN", "program": "dft", "known_error": "On compounds other than oxides and halides in our tests, it missed measured formation enthalpies by 0.06 eV per atom and volumes by 1.6% on average. Its competing phases and elements may have used any of our builds. Put on one zero, their energies agreed within 0.13 meV per atom in nine of ten, but about one magnetic run in fifty ended in another state."}, "notes": ["A learned potential took the relaxation's first steps, and DFT finished it. No distortion of lower symmetry was looked for, except any that an order of spins or orbitals brings, so the crystal may be unstable against one.", "The hull is built from a list of measured and predicted phases of these elements, in the same method. Most of those were relaxed by a learned potential and then loosely by DFT, which in a few left the potential's cell as it was.", "In our tests the cohesive energies of 22 transition metals missed by 0.4 eV per atom on average, and a compound carries its elements' errors in proportion.", "The states at the Fermi level are averaged over about 0.1 eV.", "A label such as Y1 counts that element's sites, in the structure's order.", "The formation energy is relative to hcp Y (ferromagnetic in r²SCAN, unlike the real metal; the moments lower that metal by about 40 meV per Y atom), diamond Ge and orthorhombic S₈.", "Our list of phases has no other structure of this formula, so none was compared."], "structure": {"cell": {"a": 12.569, "b": 5.584, "c": 7.932, "beta": 108.38}, "sites": [["Y", "2a", 0, 0, 0], ["Y", "4i", 0.3351, 0, 0.6634], ["Y", "4i", 0.3395, 0, 0.1758], ["Ge", "2b", 0, 0.5, 0], ["S", "2d", 0, 0.5, 0.5], ["S", "4i", 0.1717, 0, 0.3328], ["S", "4i", 0.173, 0, 0.8421]], "relaxed_in": "r²SCAN", "before_relaxation": {"source": "a calculated one from the Alexandria database", "space_group": "C2/m", "cell": {"a": 12.579, "b": 5.598, "c": 7.947, "beta": 108.35}, "sites": [["Y", "2a", 0, 0, 0], ["Y", "4i", 0.3346, 0, 0.6628], ["Y", "4i", 0.3388, 0, 0.1762], ["Ge", "2b", 0, 0.5, 0], ["S", "2d", 0, 0.5, 0.5], ["S", "4i", 0.1706, 0, 0.3331], ["S", "4i", 0.1726, 0, 0.8415]]}}, "values": {"formation_energy_eV_per_atom": -2.162, "energy_above_hull_meV_per_atom": 0, "cohesive_energy_eV_per_atom": 5.73, "band_gap_eV": 0.0, "states_at_fermi_level_per_eV_per_atom": 0.19, "unenhanced_sommerfeld_coefficient_mJ_per_K2_per_mol_of_atoms": 0.44, "density_g_per_cm3": 4.26, "volume_Å3_per_atom": 24.01, "magnetic_order": "none", "dimensions_of_bonding": 3, "is_polar": false, "nearest_neighbours_Å": {"Y–S": 2.72, "Y–Ge": 2.79}, "neighbours": {"Y1": "2 Ge at 2.79 Å and 4 S at 2.83 Å", "Y2 and Y3": "5 S at 2.72 to 2.83 Å and 1 Ge at 2.79 to 2.82 Å", "Ge": "6 Y (4 at 2.79 and 2 at 2.82 Å) [octahedron]", "S1": "4 Y (2 at 2.72 and 2 at 2.77 Å)", "S2 and S3": "5 Y at 2.77 to 2.83 Å"}, "shortest_distances_of_other_pairs_Å": {"Y–Y": 3.88}, "lowest_mixture_of_other_formulas": [{"formula": "Y3GeS2", "space_group": "Immm", "share_of_atoms": 0.545, "formation_energy_eV_per_atom": -1.944, "structure_is_by_analogy": true}, {"formula": "Y2S3", "space_group": "Ia-3", "share_of_atoms": 0.455, "formation_energy_eV_per_atom": -2.408, "structure_is_by_analogy": true}], "energy_above_that_mixture_meV_per_atom": -7}, "notes_on_the_results": {"notes": ["Through its 4 S, Y1 shares edges with 2 Y, and corners with 12 Y (Y–S–Y 89 to 178°). Through its 5 S, Y2 shares edges with 5 Y, and corners with 9 Y (Y–S–Y 90 to 180°). Through its 5 S, Y3 shares edges with 6 Y, and corners with 7 Y (Y–S–Y 89 to 180°). That count leaves out Ge.", "The Y₂S₃ in the mixture lies 9 meV per atom below a measured form, which is in space group P2_1/m (COD 4030479).", "The relaxed crystal is itself among the listed phases, one from Alexandria.", "No lower state came from starting with parallel spins."]}, "run_times": {"relaxation_and_ground_state": ["The learned potential PET-MAD, first guess at the structure, which DFT may not use (11 atoms): 9 s on 4 vCPUs (Intel Xeon).", "r²SCAN single point, 2 runs (11 atoms): 12 s (36 k-points, spin-polarised) and 14 s (147 k-points, light settings) on 4 vCPUs (AMD EPYC).", "r²SCAN single point, 3 runs (11 atoms): from 8 s (147 k-points, spin-polarised, light settings) to 12 s (405 k-points) on 16 vCPUs (AMD EPYC), summing to 29 s.", "r²SCAN relaxation (11 atoms, 180 k-points, 4 steps): 13 s on 16 vCPUs (AMD EPYC).", "r²SCAN single point with band energies (11 atoms, 200 k-points, bands at 282 k-points): 15 s on 16 vCPUs (AMD EPYC).", "Together these used 18 vCPU-minutes."]}}